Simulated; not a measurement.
{"formula": "PbMnCl5", "space_group": "C2/c", "property": "electric field gradients and quadrupole couplings", "method": {"name": "r²SCAN+U+rVV10 (U = 1.7 eV on Mn)", "program": "dft", "known_error": "In our tests on 74 crystals, none a known magnet or with a U, 83 quadrupole couplings lay typically 10% from the measured ones, but small ones can be far off, and in four salts with nearly degenerate d orbitals Fe's Mössbauer splittings were mostly 1.6 to 3 times too large."}, "notes": ["The gradients are for atoms at rest. Vzz is the tensor's principal value of largest size. A coupling is the size of eQVzz/h, for the isotope's tabulated quadrupole moment Q (Stone, IAEA, INDC(NDS)-0833, 2021). A site's number counts its element's sites in the structure's order.", "Spin–orbit coupling is left out, which can move the gradients at and beside Pb. In our tests it moved some heavy elements' by next to nothing, and Bi's in Bi₂Se₃ by over half.", "We haven't compared a gradient at Pb with measurement, so the known error doesn't cover it.", "The gradients are those of the magnetic state, whose order, uneven filling of the orbitals or slight distortion can give a site a gradient or an asymmetry that the structure's symmetry forbids. Where it makes a site's atoms differ, the largest is given. An NQR line leaves out the hyperfine field of that order, which would split it.", "The remaining notes are on the crystal's structure and ground state.", "In our tests on five chlorides and bromides, the gap in r²SCAN with a U was up to 1.5 eV too narrow.", "r²SCAN+U+rVV10 can choose the wrong magnetic order, or give one to a crystal that really has none."], "caution": "Some of these results are doubtful; see the notes after them.", "values": {"sites": {"Pb": {"Vzz_1e21_V_per_m2": 22.9, "asymmetry": 0.91}, "Mn": {"Vzz_1e21_V_per_m2": -0.9, "asymmetry": 0.66, "isotope": "55Mn", "quadrupole_coupling_size_MHz": 7.17, "highest_NQR_line_MHz": 2.01}, "Cl1": {"Vzz_1e21_V_per_m2": -9.38, "asymmetry": 0.61, "Vzz_axis": "at 88° to its shortest bond (to Mn)", "isotope": "35Cl", "quadrupole_coupling_size_MHz": 18.5, "highest_NQR_line_MHz": 9.82}, "Cl2": {"Vzz_1e21_V_per_m2": 14.6, "asymmetry": 0.35, "Vzz_axis": "towards a neighbouring Mn", "isotope": "35Cl", "quadrupole_coupling_size_MHz": 28.9, "highest_NQR_line_MHz": 14.7}, "Cl3": {"Vzz_1e21_V_per_m2": 11.1, "asymmetry": 0.73, "Vzz_axis": "towards a neighbouring Mn", "isotope": "35Cl", "quadrupole_coupling_size_MHz": 21.9, "highest_NQR_line_MHz": 11.9}}}, "structure": {"cell": {"a": 8.952, "b": 9.141, "c": 9.584, "beta": 109.55}, "sites": [["Pb", "4e", 0, 0.067, 0.25], ["Mn", "4c", 0.25, 0.25, 0], ["Cl", "4e", 0, 0.761, 0.25], ["Cl", "8f", 0.0879, 0.3326, 0.1203], ["Cl", "8f", 0.2072, 0.0087, 0.0536]], "relaxed_in": "r²SCAN+U+rVV10 (U = 1.7 eV on Mn)", "starting_structure": "a calculated one from the Alexandria database"}, "ground_state": {"method": "r²SCAN+U+rVV10", "program": "dft", "energy_above_hull_meV_per_atom": 49, "magnetic_order": "antiferromagnetic"}, "notes_on_the_results": {"notes": ["By Löwdin's projections, Cl1's p orbital along the axis of Vzz holds 1.96 electrons, and the two across it 1.81 each on average; Cl2's p orbital along the axis of Vzz holds 1.66 electrons, and the two across it 1.89 each on average; Cl3's p orbital along the axis of Vzz holds 1.71 electrons, and the two across it 1.86 each on average. These counts move charge from anions to cations, so they compare only between sites with like neighbours, and to about 0.03 electron. In our tests such counts followed large changes of a gradient, but not always those of about 10%.", "Where the asymmetry is near 1, Vzz's sign and axis say little.", "The remaining notes are on the crystal's structure and ground state.", "The electrons with a U may settle in several states, and this is the lowest that a search found in this cell."]}, "run_times": {"this_property": ["r²SCAN+U+rVV10 single point with electric field gradients (14 atoms, 96 k-points, spin-polarised): 46 s on 16 vCPUs (Intel Xeon).", "r²SCAN+U+rVV10 single point (14 atoms, 96 k-points, spin-polarised): 82 s on 16 vCPUs (Intel Xeon).", "Together these used 34 vCPU-minutes."]}}